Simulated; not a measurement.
{"formula": "Li2TlInS4", "space_group": "I-4", "property": "spin–orbit splittings at the band edges", "method": {"name": "r²SCAN with spin–orbit coupling", "program": "dft", "known_error": "In our tests on 11 semiconductors with no atom heavier than tellurium, r²SCAN's split-off energies were typically 5% under the measured ones (in Carrier and Wei, arXiv:cond-mat/0403409), while its gaps are usually too narrow, and its spin splittings have had only one test against measurement (Sakano et al., arXiv:1205.3005)."}, "notes": ["The bands, and so the gap, were made self-consistent with spin–orbit coupling, with no atom moved.", "The remaining notes are on the crystal's structure and ground state.", "The gap in r²SCAN is typically 20 to 30% too narrow, by our tests."], "structure": {"cell": {"a": 5.722, "c": 11.377}, "sites": [["Li", "2a", 0, 0, 0], ["Li", "2c", 0, 0.5, 0.25], ["Tl", "2b", 0, 0, 0.5], ["In", "2d", 0, 0.5, 0.75], ["S", "8g", 0.2388, 0.244, 0.1276]], "relaxed_in": "r²SCAN", "starting_structure": "a calculated one from the Open Quantum Materials Database"}, "values": {"r²SCAN_gap_without_the_coupling_eV": 1.98, "r²SCAN_gap_with_the_coupling_eV": 1.97, "valence_top_at": "Γ", "conduction_bottom_at": "Γ", "valence_split_off_energy_eV": 0.073, "valence_spin_splitting_meV": 0, "valence_spin_splitting_coefficient_α_eV_Å": "under 0.05", "conduction_spin_splitting_meV": 0, "conduction_spin_splitting_coefficient_α_eV_Å": "under 0.05"}, "ground_state": {"method": "r²SCAN", "program": "dft", "energy_above_hull_meV_per_atom": 1, "magnetic_order": "none"}, "notes_on_the_results": {"notes": ["Without the coupling, the valence edge at Γ has three levels within 29 meV. With it, the second pair of levels there lies 20 meV lower than the first, and the third 86 meV lower. That fits one threefold level which the crystal field has split, with a split-off energy of 73 meV, though the levels' orbitals weren't examined.", "Without the coupling, the conduction edge isn't a threefold level that lies clear of the other bands, so it gets no split-off energy.", "Spins at the valence edge: the band's two branches lie within 1 meV of each other. Near Γ they have no splitting that is linear in k, or one with a coefficient under 0.05 eV Å. The fit gives about 0.016, which is too small to be resolved here.", "Spins at the conduction edge: the band's two branches lie within 1 meV of each other. Near Γ they have no splitting that is linear in k, or one with a coefficient under 0.05 eV Å. The fit gives about 0.013, which is too small to be resolved here."]}, "run_times": {"this_property": ["r²SCAN+SOC single point with band energies (8 atoms, 4×4×4 k-mesh, with a search for the band edges over many further k-points): 10 s on 16 vCPUs (AMD EPYC)."]}}